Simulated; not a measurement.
{"formula": "RbCaTaS4", "space_group": "P2_1/m", "property": "electric field gradients and quadrupole couplings", "method": {"name": "r²SCAN+rVV10", "program": "dft", "known_error": "In our tests on 74 crystals, 83 quadrupole couplings of various elements lay typically 10% from the measured ones, and within 25% four times in five, though small ones can be far off."}, "notes": ["The gradients are for atoms at rest. Vzz is the tensor's principal value of largest size. A coupling is the size of eQVzz/h, for the isotope's tabulated quadrupole moment Q (Stone, IAEA, INDC(NDS)-0833, 2021). A site's number counts its element's sites in the structure's order.", "Spin–orbit coupling is left out, which can move the gradients at and beside Ta. In our tests it moved some heavy elements' by next to nothing, and Bi's in Bi₂Se₃ by over half.", "The remaining notes are on the crystal's structure and ground state.", "The gap in r²SCAN+rVV10 is typically 20 to 30% too narrow, by our tests."], "values": {"sites": {"Rb": {"Vzz_1e21_V_per_m2": -2.25, "asymmetry": 0.5, "Vzz_axis": "along c", "isotope": "87Rb", "quadrupole_coupling_size_MHz": 7.26, "highest_NQR_line_MHz": 3.78}, "Ca": {"Vzz_1e21_V_per_m2": 1.97, "asymmetry": 0.44, "isotope": "43Ca", "quadrupole_coupling_size_MHz": 1.94, "highest_NQR_line_MHz": 0.408}, "Ta": {"Vzz_1e21_V_per_m2": -11.0, "asymmetry": 0.75, "isotope": "181Ta", "quadrupole_coupling_size_MHz": 845, "highest_NQR_line_MHz": 170}, "S1": {"Vzz_1e21_V_per_m2": 1.71, "asymmetry": 0.63, "isotope": "33S", "quadrupole_coupling_size_MHz": 2.87, "highest_NQR_line_MHz": 1.52}, "S2": {"Vzz_1e21_V_per_m2": -1.74, "asymmetry": 0.27, "isotope": "33S", "quadrupole_coupling_size_MHz": 2.92, "highest_NQR_line_MHz": 1.48}, "S3": {"Vzz_1e21_V_per_m2": -1.17, "asymmetry": 0.67, "isotope": "33S", "quadrupole_coupling_size_MHz": 1.96, "highest_NQR_line_MHz": 1.05}}}, "structure": {"cell": {"a": 6.726, "b": 6.86, "c": 8.948, "beta": 107.96}, "sites": [["Rb", "2e", 0.2367, 0.25, 0.4389], ["Ca", "2e", 0.2757, 0.25, 0.9504], ["Ta", "2e", 0.7232, 0.25, 0.8264], ["S", "2e", 0.9228, 0.25, 0.6633], ["S", "2e", 0.9312, 0.25, 0.0772], ["S", "4f", 0.5012, 0.0067, 0.2131]], "relaxed_in": "r²SCAN+rVV10", "starting_structure": "a calculated one from the Alexandria database"}, "ground_state": {"method": "r²SCAN+rVV10", "program": "dft", "energy_above_hull_meV_per_atom": 32, "magnetic_order": "none"}, "run_times": {"this_property": ["r²SCAN+rVV10 single point with electric field gradients (14 atoms, 96 k-points): 11 s on 16 vCPUs (Intel Xeon)."]}}